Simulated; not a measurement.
{"series": "Core levels after adsorption of H2S on amorphous Al₂O₃", "what_changes": "how the surface is ended", "about": "These values are gathered from the members' own records, and the series may have further members that aren't given here. A pair of members is compared in the methods that have both. The methods disagree on it if two put it in opposite orders, each by more than any stated margin, and it's otherwise too close to tell if one is within that margin. Signs are counted likewise. A percentage is null where the mean size is within the margin. Agreement between methods doesn't show that they're right.", "quantities": [{"quantity": "S 2p3/2 binding energy from the clean face's vacuum level, in eV", "methods_and_checks": ["Plane-wave PAW DFT in VASP 6.6.1, as the difference of total energies with and without a core hole, corrected on a surface for the hole's periodic images. Each functional takes the same structure, which r²SCAN+rVV10 in our DFT code relaxed, mostly from a learned potential's proposal. Each element's binding energies are tied to one measured line, so the functionals' agreement on their size shows little, and it's their changes between members that test them. The runs have a frozen core, and on our test molecules r²SCAN's 2p shifts of Al, Si, P and S were on average 6 to 7% larger than all-electron PySCF's, by up to 0.6 eV, and some metals' were off by as large a share or more. A small shift whose initial- and final-state parts nearly cancel can be off by a larger one. A member with unlike atoms of an element gives the sort that its note names. Unless the quantity names an element, that atom can be of another element from one member to the next, as the one that binds comes first. Outside metals each face has its own zero, its vacuum level, so a change of binding energy between faces includes that of their potentials, and spectra wouldn't show it as it stands. Members can differ in their site and coverage, and their own records have the known errors."], "members": [{"member": "bare amorphous Al₂O₃", "note": "2p3/2 of S in H2S, bonded to 2 H, and to Al of the surface; its sort is unchecked against measurements", "r²SCAN": 170.59, "HSE06": 170.66, "PBEsol": 170.45}, {"member": "amorphous Al₂O₃ with 7.2 F per nm²", "note": "2p3/2 of S in H2S, bonded to 2 H, and to Al of the surface; its sort is unchecked against measurements", "r²SCAN": 171.14, "HSE06": 171.19, "PBEsol": 171.03}], "agreement": {"margin": 0.1, "all methods": {"on_each_member's_sign": {"agree": 2, "disagree": 0}, "on_each_pair's_order": {"agree": 1, "disagree": 0}}, "HSE06 against r²SCAN": {"on_each_member's_sign": {"agree": 2, "disagree": 0}, "on_each_pair's_order": {"agree": 1, "disagree": 0}, "mean_difference": 0.06, "mean_absolute_difference_as_percent_of_the_mean_size": 0.0, "mean_absolute_difference_in_changes_between_members_as_percent_of_their_mean_size": 3.6}, "PBEsol against r²SCAN": {"on_each_member's_sign": {"agree": 2, "disagree": 0}, "on_each_pair's_order": {"agree": 1, "disagree": 0}, "mean_difference": -0.125, "mean_absolute_difference_as_percent_of_the_mean_size": 0.1, "mean_absolute_difference_in_changes_between_members_as_percent_of_their_mean_size": 5.5}}}, {"quantity": "shift from free H2S's S bonded to 2 H, in eV", "methods_and_checks": ["Plane-wave PAW DFT in VASP 6.6.1, as the difference of total energies with and without a core hole, corrected on a surface for the hole's periodic images. Each functional takes the same structure, which r²SCAN+rVV10 in our DFT code relaxed, mostly from a learned potential's proposal. Each element's binding energies are tied to one measured line, so the functionals' agreement on their size shows little, and it's their changes between members that test them. The runs have a frozen core, and on our test molecules r²SCAN's 2p shifts of Al, Si, P and S were on average 6 to 7% larger than all-electron PySCF's, by up to 0.6 eV, and some metals' were off by as large a share or more. A small shift whose initial- and final-state parts nearly cancel can be off by a larger one. A member with unlike atoms of an element gives the sort that its note names. Unless the quantity names an element, that atom can be of another element from one member to the next, as the one that binds comes first. Outside metals each face has its own zero, its vacuum level, so a change of binding energy between faces includes that of their potentials, and spectra wouldn't show it as it stands. Members can differ in their site and coverage, and their own records have the known errors."], "members": [{"member": "bare amorphous Al₂O₃", "note": "2p3/2 of S in H2S, bonded to 2 H, and to Al of the surface; counted from free H2S's S bonded to 2 H; its sort is unchecked against measurements", "r²SCAN": 0.39, "HSE06": 0.46, "PBEsol": 0.25}, {"member": "amorphous Al₂O₃ with 7.2 F per nm²", "note": "2p3/2 of S in H2S, bonded to 2 H, and to Al of the surface; counted from free H2S's S bonded to 2 H; its sort is unchecked against measurements", "r²SCAN": 0.93, "HSE06": 0.99, "PBEsol": 0.83}], "agreement": {"margin": 0.1, "all methods": {"on_each_member's_sign": {"agree": 2, "disagree": 0}, "on_each_pair's_order": {"agree": 1, "disagree": 0}}, "HSE06 against r²SCAN": {"on_each_member's_sign": {"agree": 2, "disagree": 0}, "on_each_pair's_order": {"agree": 1, "disagree": 0}, "mean_difference": 0.065, "mean_absolute_difference_as_percent_of_the_mean_size": 9.8, "mean_absolute_difference_in_changes_between_members_as_percent_of_their_mean_size": 1.9}, "PBEsol against r²SCAN": {"on_each_member's_sign": {"agree": 2, "disagree": 0}, "on_each_pair's_order": {"agree": 1, "disagree": 0}, "mean_difference": -0.12, "mean_absolute_difference_as_percent_of_the_mean_size": 18.2, "mean_absolute_difference_in_changes_between_members_as_percent_of_their_mean_size": 7.4}}}, {"quantity": "shift from the substrate's own line, of a surface atom that the species has changed, in eV", "methods_and_checks": ["Plane-wave PAW DFT in VASP 6.6.1, as the difference of total energies with and without a core hole, corrected on a surface for the hole's periodic images. Each functional takes the same structure, which r²SCAN+rVV10 in our DFT code relaxed, mostly from a learned potential's proposal. Each element's binding energies are tied to one measured line, so the functionals' agreement on their size shows little, and it's their changes between members that test them. The runs have a frozen core, and on our test molecules r²SCAN's 2p shifts of Al, Si, P and S were on average 6 to 7% larger than all-electron PySCF's, by up to 0.6 eV, and some metals' were off by as large a share or more. A small shift whose initial- and final-state parts nearly cancel can be off by a larger one. A member with unlike atoms of an element gives the sort that its note names. Unless the quantity names an element, that atom can be of another element from one member to the next, as the one that binds comes first. Outside metals each face has its own zero, its vacuum level, so a change of binding energy between faces includes that of their potentials, and spectra wouldn't show it as it stands. Members can differ in their site and coverage, and their own records have the known errors."], "members": [{"member": "bare amorphous Al₂O₃", "note": "2p3/2 of surface Al bonded to 3 O, and to S of the species; its sort is unchecked against measurements", "r²SCAN": -0.56, "HSE06": -0.53, "PBEsol": -0.48}, {"member": "amorphous Al₂O₃ with 7.2 F per nm²", "note": "2p3/2 of surface Al bonded to F and 4 O, and to S of the species; its sort is unchecked against measurements", "r²SCAN": 0.56, "HSE06": 0.54, "PBEsol": 0.5}], "agreement": {"margin": 0.1, "all methods": {"on_each_member's_sign": {"agree": 2, "disagree": 0}, "on_each_pair's_order": {"agree": 1, "disagree": 0}}, "HSE06 against r²SCAN": {"on_each_member's_sign": {"agree": 2, "disagree": 0}, "on_each_pair's_order": {"agree": 1, "disagree": 0}, "mean_difference": 0.005, "mean_absolute_difference_as_percent_of_the_mean_size": 4.5, "mean_absolute_difference_in_changes_between_members_as_percent_of_their_mean_size": 4.5}, "PBEsol against r²SCAN": {"on_each_member's_sign": {"agree": 2, "disagree": 0}, "on_each_pair's_order": {"agree": 1, "disagree": 0}, "mean_difference": 0.01, "mean_absolute_difference_as_percent_of_the_mean_size": 12.5, "mean_absolute_difference_in_changes_between_members_as_percent_of_their_mean_size": 12.5}}}]}